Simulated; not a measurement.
{"formula": "Gd3UO7", "space_group": "P-1", "property": "magnetic ordering temperature, exchange couplings and magnons", "method": {"name": "r²SCAN+U (U = 1 eV on uranium) fit to collinear orders' energies, with a classical Monte Carlo", "program": "The DFT code and UppASD 6.0.2", "known_error": "Our tests had too few crystals with such spins to give its error."}, "notes": ["These values belong to the calculated collinear order, which may well not be the real one, and another order would have others.", "The couplings are from the energies of collinear orders, with the relaxed crystal held. 46 runs were made, in cells of up to 44 atoms. The k-meshes have 18 to 36 points.", "The Curie–Weiss temperature is much rougher than an ordering temperature, and can have the wrong sign where couplings compete.", "The model leaves out the spins' dipolar energy, which matters where they order at a few kelvin.", "With a U the couplings and magnons may still be too strong. Classical spins order too low, which can hide that in the temperature.", "An element's sites are numbered as they come in the structure.", "The remaining notes are on the crystal's structure and ground state.", "The ground state's moments on uranium are the spins alone, without the orbital moments that spin–orbit coupling brings. The real moments on uranium, and their order, may be quite different, or they may vanish.", "In our tests on UO₂, CeO₂ and CeF₃, the gap in r²SCAN+U was about 1 to 3 eV too narrow (against the measured gaps in Chen and Kaltsoyannis, J. Phys. Chem. C 126, 11426, 2022; Lukens et al., Chemical Science, 2023; and Itoh et al., Journal of Luminescence, 2009).", "With spin–orbit coupling a gap in r²SCAN+U is usually too narrow, so it needn't be nearer the real one than the gap without.", "r²SCAN+U can choose the wrong magnetic order, or give one to a crystal that really has none."], "caution": "Some of these results are doubtful; see the notes after them.", "values": {"curie_temperature_K": null}, "structure": {"cell": {"a": 6.58, "b": 6.64, "c": 7.823, "alpha": 89.4, "beta": 72.93, "gamma": 81.15}, "sites": [["Gd", "2i", 0.0059, 0.5379, 0.2486], ["Gd", "2i", 0.4622, 0.2737, 0.382], ["Gd", "2i", 0.4805, 0.2634, 0.8908], ["U", "1a", 0, 0, 0], ["U", "1b", 0, 0, 0.5], ["O", "2i", 0.0735, 0.2923, 0.0164], ["O", "2i", 0.084, 0.3011, 0.4501], ["O", "2i", 0.1088, 0.8654, 0.2205], ["O", "2i", 0.3196, 0.9281, 0.4761], ["O", "2i", 0.3528, 0.9368, 0.8769], ["O", "2i", 0.3555, 0.4412, 0.6681], ["O", "2i", 0.3652, 0.4511, 0.153]], "relaxed_in": "r²SCAN+U (U = 1 eV on uranium)", "starting_structure": "a guess, made by putting other elements into another crystal's structure, and relaxing or resizing it with learned potentials"}, "ground_state": {"method": "r²SCAN+U", "program": "dft", "energy_above_hull_meV_per_atom": 0, "magnetic_order": "ferrimagnetic", "kind_of_order_is_decided_in_this_method": false}, "notes_on_the_results": {"notes": ["Because of the f moments of U, none of the figures below is given as a value.", "They are fitted to E = −Σ J e·e over pairs of unit vectors, so a positive J favours parallel spins. There are 27 couplings, out to 4.1 Å, which take in those of longer bonds. The fit misses the energies by 0.02 meV per spin, where those energies span 2.8 meV per spin. The spins are Gd1 7.0, Gd2 7.0, Gd3 7.0, U1 1.0 and U2 1.0 μB, by the orders' net moments. Spin–orbit coupling is left out, and the functional describes the f moments of U badly, so what follows may be far from the truth. One of the orders lies 0.43 meV per spin below the calculated order.", "The chief couplings in meV, each with the first atom's number of such neighbours and how their spins lie: Gd1–Gd2 −0.79 (1 at 3.61 Å, half opposed), −0.81 (1 at 3.66 Å, half opposed), −0.37 (1 at 4.08 Å, half opposed); Gd1–U1 +0.24 (1 at 3.62 Å, parallel), +0.30 (1 at 4.10 Å, parallel); Gd1–U2 +0.15 (1 at 3.65 Å, parallel), +0.26 (1 at 4.06 Å, parallel); Gd2–U2 +0.12 (1 at 3.66 Å, half opposed), +0.33 (1 at 4.07 Å, half opposed); Gd3–Gd3 −0.85 (1 at 3.67 Å, opposed), −0.25 (1 at 3.88 Å, opposed); Gd1–Gd3 −0.74 (1 at 3.68 Å, half opposed), −0.59 (1 at 3.73 Å, half opposed), −0.55 (1 at 3.76 Å, half opposed); Gd2–Gd2 −0.82 (1 at 3.72 Å, opposed), −0.15 (1 at 4.09 Å, opposed); Gd3–U1 +0.07 (1 at 3.72 Å, half opposed), −0.08 (1 at 3.91 Å, half opposed); Gd2–Gd3 −0.80 (1 at 3.73 Å, opposed), −0.43 (1 at 3.81 Å, parallel), −0.15 (1 at 4.02 Å, parallel), −0.11 (1 at 4.08 Å, opposed); U1–U2 +0.36 (2 at 3.91 Å, parallel); Gd1–Gd1 −0.21 (2 at 3.95 Å, parallel); Gd3–U2 −0.09 (1 at 4.03 Å, half opposed); Gd2–U1 +0.20 (1 at 4.08 Å, half opposed).", "All of one atom's couplings add up to: Gd1 +0.53, Gd2 +1.32, Gd3 +1.45, U1 +1.81, U2 +1.55 meV. In such a sum each counts as positive where it favours this order. In the model, parallel spins lie 1.8 meV per spin above this order, with the structure held.", "Cooled in UppASD, the model ends in a spiral or canted state, 0.45 meV per spin below this order. That gain is 42.2% of the cooled state's energy. In that state the Gd1–Gd2 pairs at 3.61 Å that are parallel in this order have a mean cosine of −0.96, and the Gd1–Gd2 pairs at 3.66 Å that are parallel in this order have a mean cosine of −0.87.", "In a classical Monte Carlo (UppASD) the cooled state orders at 4.4 K, against 8.9 K in mean field. That state isn't the collinear order that was calculated. The Curie–Weiss temperature is −16 K for these classical spins. In a ferrimagnet the Curie–Weiss temperature describes only the susceptibility far above the transition, and says little about the transition itself.", "With the same couplings, quantum spins that all had one S would have mean-field and Curie–Weiss temperatures (S + 1)/S times as large as these classical ones. But the model's moments differ in size, and if the real spins do too, no such factor holds.", "The remaining notes are on the crystal's structure and ground state.", "The magnetic order is undecided, since the lowest states are too close to rank with confidence."]}, "run_times": {"this_property": ["r²SCAN+U single point, 46 runs (spin-polarised): from 54 s (22 atoms, 36 k-points) to 8.3 min (44 atoms, 18 k-points) on 16 vCPUs (Intel Xeon), summing to 1.8 h.", "UppASD, classical Heisenberg Monte Carlo temperature scan with the model's ground state (8 spins and 48 couplings per cell, supercells of some thousands of spins): 38 s on 16 vCPUs (AMD EPYC).", "Together these used 29 vCPU-hours."]}}